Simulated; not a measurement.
{"formula": "InNbO4", "space_group": "Cmcm", "property": "Bader charges", "method": {"name": "r²SCAN, with Bader's analysis of the density", "program": "our DFT code", "known_error": "In our tests on over 100 crystals, our DFT code's and VASP's mean charges of an element differed by 0.01 e in the median, and by about 0.3 e at most, in perchlorates, where our DFT code's match a calculation with all the electrons."}, "notes": ["Sites are numbered by element in the order of the structure's list, and are given only where an element's atoms differ by 0.05 e or more.", "A Bader charge is not an oxidation state: in a salt it's usually smaller, and in an alloy it also counts how the atoms share the space.", "Our own script averages the atoms' charges, and gives any maximum of the density on a bond between two like atoms of a non-metal or metalloid to those atoms.", "The remaining notes are on the crystal's structure and ground state.", "In a wide-gap oxide of Ti, V, Nb, Ta, Mo or W, the gap in r²SCAN is typically 0 to 15% below the measured edge of absorption, by our tests."], "caution": "The crystal's structure or ground state is in some doubt; see the notes after the results.", "structure": {"cell": {"a": 6.006, "b": 8.875, "c": 6.652}, "sites": [["In", "4a", 0, 0, 0], ["Nb", "4c", 0, 0.3565, 0.25], ["O", "8f", 0, 0.2372, 0.0313], ["O", "8g", 0.2374, 0.978, 0.25]], "relaxed_in": "r²SCAN", "starting_structure": "a calculated one from the Alexandria database"}, "values": {"mean_charges_e": {"In": 2.05, "Nb": 2.72, "O": -1.19}, "charges_of_unlike_sites_e": {"O1": -1.13, "O2": -1.25}, "mean_basin_volumes_Å3": {"In": 11.6, "Nb": 11.8, "O": 16.3}}, "ground_state": {"method": "r²SCAN", "program": "our DFT code", "energy_above_hull_meV_per_atom": 137, "magnetic_order": "none"}, "notes_on_the_results": {"notes": ["The remaining notes are on the crystal's structure and ground state.", "The crystal lies 137 meV per atom above another structure of this formula, a measured one (COD 1524100) in space group P2/c."]}, "run_times": {"this_property": ["Our DFT code, r²SCAN single point with Bader charges (12 atoms, 216 k-points): 15 s on 4 vCPUs (AMD EPYC)."]}}